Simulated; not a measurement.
{"formula": "CsYCoBr6", "space_group": "C2", "property": "magnetic ground state among collinear orders", "method": {"name": "r²SCAN+U+rVV10 (U = 2.3 eV on Co)", "program": "dft", "known_error": "On oxides and halides with a U in our tests, it told rightly whether a magnet has a net moment or is an antiferromagnet in 158 of 184, missed measured ordered moments by 0.3 μB on average, and gave an order to 10 of 11 that really have none. Its competing phases and elements may have used any of our builds. Put on one zero, their energies agreed within 0.13 meV per atom in nine of ten, but about one magnetic run in fifty ended in another state."}, "notes": ["The moments are spins alone, and a site's is that within a sphere whose radius is about 0.4 of its atom's shortest bond.", "A label such as Br3 counts that element's sites, in the structure's order.", "The crystal's structure is within 0.1 Å of space group P312.", "In our tests on five chlorides and bromides, the gap in r²SCAN with a U was up to 1.5 eV too narrow.", "With a U, an order of the d orbitals can distort a crystal far more than it really does."], "caution": "Some of these results are doubtful; see the notes after them.", "structure": {"cell": {"a": 6.926, "b": 12.06, "c": 8.101, "beta": 90.01}, "sites": [["Cs", "2a", 0, 0, 0], ["Y", "2b", 0, 0.6662, 0.5], ["Co", "2b", 0, 0.3335, 0.5], ["Br", "4c", 0.1299, 0.4906, 0.3059], ["Br", "4c", 0.1666, 0.1867, 0.3093], ["Br", "4c", 0.1956, 0.8222, 0.3085]], "relaxed_in": "r²SCAN+U+rVV10 (U = 2.3 eV on Co)", "starting_structure": "a calculated one from the Alexandria database"}, "values": {"magnetic_order": "ferromagnetic", "kind_of_order_is_decided_in_this_method": false, "net_moment_μB_per_formula_unit": 3.0, "magnetisation_T": 0.1, "site_moments_μB": {"Co": 2.68, "Br3": 0.03, "Br2": 0.03, "Br1": 0.03}, "list_of_orders": [{"order": "spins opposed in all of the Co–Co pairs at 6.93 Å, half at 6.95 Å and none at 8.10 Å", "energy_meV_per_magnetic_atom": -0.3}, {"order": "spins opposed in all of the Co–Co pairs at 6.93 Å, half at 6.95 Å and all at 8.10 Å", "energy_meV_per_magnetic_atom": -0.2}, {"order": "spins opposed in none of the Co–Co pairs at 6.93 Å, all at 6.95 Å and all at 8.10 Å", "energy_meV_per_magnetic_atom": -0.1}, {"order": "spins opposed in none of the Co–Co pairs at 6.93 Å, all at 6.95 Å and none at 8.10 Å", "energy_meV_per_magnetic_atom": -0.1}, {"order": "parallel spins", "energy_meV_per_magnetic_atom": 0}]}, "ground_state": {"method": "r²SCAN+U+rVV10", "program": "dft", "energy_above_hull_meV_per_atom": 56}, "notes_on_the_results": {"notes": ["By their coarse meshes of k-points, the list's energies can be several meV off.", "The lowest orders that were compared lie within 1 meV per magnetic atom of each other, so in this method the crystal would order only below about 10 K, if at all, unless other pairs of spins couple more strongly.", "The crystal's relaxation began in space group P312 with 9 atoms in the primitive cell, and didn't keep that symmetry.", "The magnetic order is undecided, since the lowest states are too close to rank with confidence. One of them has opposed spins and no net moment, and the values are for another.", "No state is clearly lower than this one, of those found from seven collinear starts. The list's distances and energies, per Co, are from rougher runs with fewer k-points, on the structure relaxed from parallel spins. With the full k-points, and relaxed only where that promised a gain, the best other state lies 0.3 meV per Co lower. That is so slight that parallel spins are shown by convention. The gap depends on the order: in r²SCAN+U+rVV10 and on the same k-points, another state, with opposed spins and no net moment, has a gap that is 0.07 eV wider. The list leaves out further states, from 0.0 up.", "The electrons with a U may settle in several states, and this is the lowest that a search found in this cell. The orbitals with a U have less symmetry than the starting structure, and the atoms were free to follow. A run that starts from free atoms' orbitals, with high parallel spins, ends instead in a metal. That lies 105 meV per atom above the lowest state that a search of the orbitals finds, with both on a starting guess that a learned potential had relaxed and DFT hadn't."]}}